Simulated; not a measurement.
{"material": "amorphous Si₀.₈Ti₀.₂O₂ on monolayer MoTe₂", "family": "amorphous insulators on monolayer channels", "design": {"channel": "MoTe2", "host": "Si", "guest": "Ti", "share": 0.2, "nitrogen": 0}, "what": "one periodic stack of amorphous Si₀.₈Ti₀.₂O₂ and monolayer MoTe₂, with two interfaces", "formula": "Mo12Ti10H8O104Si40Te24", "method": "A stack is periodic, with one perfect trigonal prismatic sheet of 12 formula units between the two faces of a film of the insulator. The film was melted and quenched alone by the learned potential PET-MAD, with every mass set to 25 u, and four hydrogens on each face, which extra anions balance (two H₂O in an oxide). Restraints kept it within 21 Å, the anions apart, and each hydrogen on an anion near its face. That potential, with D3's dispersion, laid the sheet on the film and set the stack's height. Then r²SCAN+rVV10 relaxed its atoms for up to about eight steps at Γ, and r²SCAN at one other k-point lined up the sheet and the film's middle by the potentials at their atoms. The insulator's edges are medians over 6 cells of the glass alone, which PET-MAD quenched and r²SCAN relaxed. They are from PBE0 with 1/ε∞ of exact exchange, in one snapshot of PET-MAD's zero-point and 300 K vibrations. The sheet is cut from the 2H crystal, as r²SCAN+rVV10 relaxes that. Its edges are the free sheet's in HSE06, each moved as spin–orbit coupling moves r²SCAN's. The code is our DFT code, but for the crystal, the spin–orbit shifts and the glass's ε∞, which are VASP's.", "check_against_measurements": {"summary": "This method failed its check, against 20 barriers for holes by photoemission on MoS₂ and WS₂ of one or more layers. A change of insulator was 1.31 eV off (root mean square), where 0.5 was allowed and predicting no change gives 1.28. The values were 1.0 eV off, and the worst, one each of TiO₂ and ZnO, 2.5 eV. Three changes of channel on silica were 0.95 eV off, against 0.57. Six conduction edges by internal photoemission were from 0.4 eV too low to 1.4 eV too high. These figures are from before hydrogen was tethered to the anions in the melt. The channel's gap, which the barrier for electrons subtracts, is unchecked, as are the density, the permittivity and the bonds.", "properties": {}}, "caveats": ["The barriers rest on the dipoles of the film's faces, which the potential and the assumed amount of hydrogen set, and the standard errors leave that out. The potential feels no long-range field, and nothing keeps a film unpolarised. So a stack's barriers are for the film's middle, between faces whose own can differ by 2 eV. An insulator that is grown on a sheet may meet it quite differently, and its screening of the sheet's gap isn't included.", "A stack has a gap if r²SCAN gives it over 0.3 eV at its one k-point. The others are averaged in, and the mean is unsound if they are the majority.", "By our own rule, a cell is partly crystallised if its cations' strongest Bragg peak is over half a perfect crystal's. Glassy ones have 0.15 to 0.4 of it, and some lie between.", "The hybrid's gaps of these glasses can miss those of real films by about 2 eV either way. Silica's is 9.9 eV against a measured 8.9 (Afanas'ev and Stesmans, 2000).", "The quick quench leaves defects in some films, such as molecules of water, or silicon with under four anions."], "against_photoemission": "This very pair wasn't compared. In the check's SiO₂ on multilayer MoTe₂, the insulator's conduction edge over the channel's valence edge is 0.28 eV below one group's measured value. This design may miss by another amount.", "this_stack": {"electron_barrier_ev": 1.441, "hole_barrier_ev": 4.943, "r2scan_gap_at_one_k_point_ev": 1.08}, "mean_of_all_stacks": {"electron_barrier_ev": 1.187, "hole_barrier_ev": 5.197, "percent_with_a_gap": 50.0}, "partly_crystallised": false, "strongest_bragg_peak_of_the_cations": 0.153, "closest_pair_across_without_hydrogen": {"atoms": "Te–O", "angstrom": 3.19}, "hydrogens_on_no_anion": 0, "oxygens_with_two_or_more_hydrogens": 0, "silicons_with_under_four_anions": 0, "quench_ps": 13.8, "structure_from_learned_potential": {"lattice_angstrom": [[12.271, 0.0, 0.0], [-6.135, 10.627, 0.0], [0.0, 0.0, 27.781]], "sites_fractional": [["Mo", 0.148, 0.6502, 0.0643], ["Te", 0.8118, 0.3136, 0.0009], ["Te", 0.8152, 0.3177, 0.1293], ["Mo", 0.3135, 0.9828, 0.0641], ["Te", 0.9811, 0.6501, 0.9994], ["Te", 0.9812, 0.6507, 0.1284], ["Mo", 0.1463, 0.1493, 0.0633], ["Te", 0.8149, 0.8181, 0.9992], ["Te", 0.8141, 0.8169, 0.1292], ["Mo", 0.314, 0.4841, 0.0635], ["Te", 0.9798, 0.1505, 0.9992], ["Te", 0.9818, 0.1503, 0.1291], ["Mo", 0.4806, 0.8167, 0.0644], ["Te", 0.147, 0.483, 0.9995], ["Te", 0.1487, 0.484, 0.1291], ["Mo", 0.4811, 0.3166, 0.0635], ["Te", 0.1473, 0.9825, 0.9989], ["Te", 0.1467, 0.9834, 0.1286], ["Mo", 0.6483, 0.6518, 0.0637], ["Te", 0.3138, 0.3167, 0.9989], ["Te", 0.3129, 0.3161, 0.1267], ["Mo", 0.8149, 0.9839, 0.0645], ["Te", 0.4811, 0.651, 0.9992], ["Te", 0.4803, 0.6492, 0.1284], ["Mo", 0.647, 0.149, 0.0655], ["Te", 0.3143, 0.8163, 0.9996], ["Te", 0.3138, 0.8169, 0.1292], ["Mo", 0.8149, 0.4836, 0.0641], ["Te", 0.4818, 0.1482, 0.9998], ["Te", 0.4794, 0.1499, 0.1287], ["Mo", 0.9806, 0.8172, 0.064], ["Te", 0.6491, 0.4846, 0.9992], ["Te", 0.6482, 0.4847, 0.1277], ["Mo", 0.9814, 0.317, 0.0646], ["Te", 0.6477, 0.9837, 0.0002], ["Te", 0.6476, 0.9822, 0.1296], ["O", 0.6385, 0.9498, 0.3901], ["Si", 0.8125, 0.9051, 0.6071], ["O", 0.3626, 0.7906, 0.4117], ["O", 0.1901, 0.615, 0.4723], ["Ti", 0.5856, 0.606, 0.6012], ["Si", 0.1172, 0.8056, 0.2898], ["O", 0.4734, 0.3118, 0.8947], ["O", 0.666, 0.516, 0.5927], ["O", 0.0532, 0.1609, 0.4647], ["O", 0.1953, 0.4613, 0.4093], ["O", 0.5821, 0.2281, 0.5892], ["Si", 0.5691, 0.8748, 0.777], ["O", 0.684, 0.7716, 0.6131], ["O", 0.0984, 0.7171, 0.3364], ["O", 0.5829, 0.7369, 0.2422], ["Si", 0.3547, 0.2848, 0.2541], ["O", 0.0596, 0.8907, 0.8406], ["O", 0.359, 0.0123, 0.6354], ["O", 0.2736, 0.9402, 0.438], ["O", 0.9532, 0.443, 0.9089], ["O", 0.6433, 0.7365, 0.4872], ["O", 0.799, 0.2482, 0.8561], ["Si", 0.9144, 0.5288, 0.4519], ["Ti", 0.9509, 0.5875, 0.3128], ["O", 0.4683, 0.2585, 0.4809], ["Si", 0.1482, 0.3597, 0.3663], ["O", 0.5961, 0.9518, 0.7263], ["O", 0.0549, 0.1464, 0.6868], ["O", 0.4878, 0.5359, 0.6531], ["Si", 0.92, 0.1331, 0.6777], ["Si", 0.2489, 0.2193, 0.5922], ["O", 0.1566, 0.2395, 0.5561], ["O", 0.0786, 0.9186, 0.2948], ["O", 0.7645, 0.6928, 0.4172], ["O", 0.2309, 0.5827, 0.8397], ["O", 0.2788, 0.3602, 0.2431], ["Si", 0.3886, 0.9153, 0.4441], ["Ti", 0.8649, 0.2714, 0.3487], ["O", 1.0, 0.2785, 0.3765], ["Ti", 0.7272, 0.0562, 0.541], ["Si", 0.7787, 0.7716, 0.4666], ["O", 0.264, 0.1322, 0.251], ["Si", 0.4663, 0.6803, 0.2796], ["O", 0.9353, 0.2569, 0.65], ["Si", 0.9332, 0.3758, 0.8563], ["O", 0.6797, 0.1835, 0.7579], ["O", 0.4023, 0.2819, 0.808], ["Si", 0.6565, 0.0679, 0.4237], ["O", 0.5242, 0.4985, 0.4644], ["O", 0.0981, 0.4559, 0.7618], ["Si", 0.154, 0.2716, 0.4994], ["O", 0.2953, 0.0795, 0.8658], ["Si", 0.425, 0.2087, 0.8511], ["O", 0.3868, 0.8397, 0.4943], ["Si", 0.864, 0.0344, 0.3089], ["O", 0.3736, 0.2467, 0.5625], ["O", 0.0487, 0.3483, 0.846], ["O", 0.3895, 0.3908, 0.7278], ["O", 0.1841, 0.0721, 0.6067], ["O", 0.5295, 0.3474, 0.6663], ["O", 0.2672, 0.919, 0.2817], ["O", 0.0916, 0.8278, 0.5028], ["O", 0.6252, 0.9846, 0.8194], ["Si", 0.3274, 0.2495, 0.3567], ["O", 0.9324, 0.5738, 0.5071], ["O", 0.9357, 0.0205, 0.2625], ["Ti", 0.4852, 0.0595, 0.5898], ["O", 0.7385, 0.6011, 0.7465], ["Si", 0.963, 0.7132, 0.5246], ["Si", 0.294, 0.4756, 0.2772], ["O", 0.8447, 0.9181, 0.4529], ["O", 0.2157, 0.9429, 0.7815], ["O", 0.074, 0.9573, 0.4265], ["O", 0.7709, 0.473, 0.4289], ["O", 0.7166, 0.9215, 0.307], ["Si", 0.8212, 0.6076, 0.3988], ["O", 0.9243, 0.5343, 0.7283], ["Si", 0.3711, 0.1576, 0.5188], ["O", 0.484, 0.5759, 0.5492], ["O", 0.23, 0.0782, 0.6967], ["O", 0.1149, 0.38, 0.4979], ["O", 0.1387, 0.678, 0.7749], ["O", 0.9305, 0.0316, 0.3589], ["Si", 0.0612, 0.8853, 0.7801], ["O", 0.0139, 0.6903, 0.2561], ["O", 0.8, 0.2044, 0.5735], ["O", 0.8407, 0.1207, 0.7264], ["O", 0.4071, 0.053, 0.5341], ["O", 0.9726, 0.7056, 0.582], ["O", 0.9392, 0.4768, 0.8169], ["Si", 0.1255, 0.1004, 0.7233], ["O", 0.2756, 0.1007, 0.345], ["O", 0.2286, 0.0769, 0.4975], ["Si", 0.4273, 0.3514, 0.4558], ["O", 0.4314, 0.545, 0.305], ["O", 0.2745, 0.4112, 0.8054], ["O", 0.4807, 0.7787, 0.3207], ["Si", 0.3376, 0.7104, 0.4623], ["Si", 0.2283, 0.0289, 0.2939], ["O", 0.546, 0.5416, 0.8223], ["O", 0.9731, 0.7473, 0.761], ["Si", 0.9734, 0.7809, 0.6294], ["Si", 0.5119, 0.6075, 0.4927], ["Ti", 0.6493, 0.3745, 0.6212], ["O", 0.2926, 0.3265, 0.4755], ["O", 0.7935, 0.7384, 0.839], ["Ti", 0.6581, 0.1459, 0.8209], ["O", 0.6284, 0.7839, 0.7768], ["Si", 0.3192, 0.3252, 0.777], ["O", 0.5584, 0.018, 0.3131], ["O", 0.4179, 0.797, 0.7858], ["Si", 0.5961, 0.9178, 0.3342], ["O", 0.2556, 0.8431, 0.8595], ["O", 0.851, 0.1604, 0.3034], ["O", 0.8301, 0.0048, 0.6486], ["O", 0.4225, 0.3146, 0.3998], ["Si", 0.8085, 0.2515, 0.6288], ["Ti", 0.6784, 0.6689, 0.7933], ["O", 0.4065, 0.6301, 0.4682], ["O", 0.2988, 0.3086, 0.6394], ["Si", 0.4249, 0.3917, 0.6719], ["O", 0.975, 0.4406, 0.442], ["Si", 0.1633, 0.9461, 0.4668], ["O", 0.8071, 0.9692, 0.5567], ["O", 0.9668, 0.6572, 0.4184], ["O", 0.6905, 0.1431, 0.6627], ["O", 0.8209, 0.5978, 0.3406], ["O", 0.1881, 0.1994, 0.7659], ["O", 0.884, 0.6823, 0.6702], ["Si", 0.1169, 0.4699, 0.4556], ["Si", 0.2146, 0.9427, 0.8413], ["O", 0.0215, 0.9719, 0.7498], ["O", 0.7179, 0.0722, 0.4756], ["O", 0.1142, 0.8598, 0.6513], ["Ti", 0.269, 0.7347, 0.8155], ["O", 0.9271, 0.8773, 0.6129], ["Si", 0.0218, 0.5343, 0.7677], ["Si", 0.8754, 0.6374, 0.7255], ["O", 0.9126, 0.4265, 0.3218], ["O", 0.4051, 0.3181, 0.3085], ["Si", 0.6992, 0.0984, 0.7173], ["O", 0.3284, 0.6084, 0.2495], ["O", 0.1768, 0.4264, 0.3136], ["O", 0.5281, 0.167, 0.84], ["O", 0.5154, 0.0443, 0.4323], ["O", 0.4745, 0.3275, 0.2188], ["O", 0.2055, 0.2658, 0.3658], ["Si", 0.2264, 0.0048, 0.6473], ["O", 0.7406, 0.1962, 0.393], ["Ti", 0.9804, 0.0322, 0.4216], ["O", 0.8501, 0.7374, 0.5077], ["O", 0.5777, 0.9866, 0.5719], ["O", 0.7986, 0.3776, 0.6347], ["Si", 0.1659, 0.4458, 0.812], ["H", 0.9795, 0.9745, 0.269], ["H", 0.5481, 0.4045, 0.2284], ["H", 0.6573, 0.8094, 0.2554], ["H", 0.4718, 0.9811, 0.3029], ["H", 0.5396, 0.4921, 0.8502], ["H", 0.882, 0.7838, 0.8473], ["H", 0.5086, 0.2931, 0.9223], ["H", 0.0241, 0.527, 0.9094]]}, "structure_after_r2scan": {"lattice_angstrom": [[12.271, 0.0, 0.0], [-6.135, 10.627, 0.0], [0.0, 0.0, 27.781]], "sites_fractional": [["Mo", 0.129, 0.5942, 0.0655], ["Te", 0.793, 0.2562, 0.0004], ["Te", 0.7953, 0.2594, 0.13], ["Mo", 0.2955, 0.9264, 0.0653], ["Te", 0.9634, 0.5953, 0.0007], ["Te", 0.9615, 0.5922, 0.13], ["Mo", 0.126, 0.0916, 0.0645], ["Te", 0.7961, 0.7618, 1.0], ["Te", 0.7944, 0.7605, 0.13], ["Mo", 0.2966, 0.4267, 0.0648], ["Te", 0.9609, 0.0932, 0.9996], ["Te", 0.9618, 0.0933, 0.1301], ["Mo", 0.4613, 0.7584, 0.0656], ["Te", 0.1292, 0.4268, 0.0011], ["Te", 0.1289, 0.426, 0.1297], ["Mo", 0.46, 0.2571, 0.0645], ["Te", 0.1279, 0.925, 0.0003], ["Te", 0.1275, 0.926, 0.1299], ["Mo", 0.6285, 0.5959, 0.0643], ["Te", 0.2934, 0.2584, 0.9999], ["Te", 0.2933, 0.2573, 0.1283], ["Mo", 0.796, 0.9277, 0.0651], ["Te", 0.4613, 0.5936, 0.9997], ["Te", 0.4619, 0.5917, 0.1301], ["Mo", 0.6266, 0.093, 0.0656], ["Te", 0.2957, 0.7597, 0.0007], ["Te", 0.2955, 0.7602, 0.1305], ["Mo", 0.7982, 0.4259, 0.0644], ["Te", 0.4609, 0.0916, 0.9999], ["Te", 0.4605, 0.0932, 0.1304], ["Mo", 0.9606, 0.759, 0.0654], ["Te", 0.6296, 0.4266, 0.001], ["Te", 0.6303, 0.4279, 0.1272], ["Mo", 0.9609, 0.2584, 0.065], ["Te", 0.6275, 0.9263, 0.0008], ["Te", 0.6285, 0.9269, 0.1299], ["O", 0.6438, 0.9622, 0.391], ["Si", 0.8119, 0.9138, 0.6029], ["O", 0.3654, 0.8119, 0.408], ["O", 0.2056, 0.633, 0.4701], ["Ti", 0.5874, 0.6111, 0.5933], ["Si", 0.1224, 0.8078, 0.2866], ["O", 0.4791, 0.3436, 0.8895], ["O", 0.671, 0.5236, 0.5886], ["O", 0.0603, 0.1792, 0.469], ["O", 0.2019, 0.4652, 0.4107], ["O", 0.5882, 0.2429, 0.5913], ["Si", 0.5485, 0.877, 0.775], ["O", 0.6871, 0.7765, 0.6034], ["O", 0.1034, 0.7117, 0.331], ["O", 0.573, 0.7608, 0.2375], ["Si", 0.3531, 0.2868, 0.2558], ["O", 0.0678, 0.9017, 0.8456], ["O", 0.3648, 0.0295, 0.6393], ["O", 0.2849, 0.9643, 0.4401], ["O", 0.9416, 0.4184, 0.9086], ["O", 0.6553, 0.7464, 0.4825], ["O", 0.796, 0.2393, 0.8495], ["Si", 0.931, 0.5497, 0.4507], ["Ti", 0.9545, 0.5893, 0.3061], ["O", 0.4817, 0.281, 0.4865], ["Si", 0.1521, 0.3593, 0.3691], ["O", 0.5764, 0.9522, 0.7234], ["O", 0.0354, 0.1289, 0.6852], ["O", 0.4923, 0.5498, 0.6463], ["Si", 0.9049, 0.1254, 0.6773], ["Si", 0.2564, 0.2366, 0.5963], ["O", 0.1673, 0.26, 0.5596], ["O", 0.0788, 0.9153, 0.2967], ["O", 0.7875, 0.7175, 0.413], ["O", 0.2262, 0.5942, 0.8469], ["O", 0.2948, 0.3753, 0.2396], ["Si", 0.3979, 0.9361, 0.442], ["Ti", 0.87, 0.2778, 0.3442], ["O", 0.0024, 0.2888, 0.376], ["Ti", 0.7284, 0.0704, 0.54], ["Si", 0.7939, 0.7909, 0.4629], ["O", 0.2556, 0.1349, 0.2537], ["Si", 0.4688, 0.6938, 0.2792], ["O", 0.9275, 0.2541, 0.6512], ["Si", 0.9284, 0.3686, 0.8537], ["O", 0.6677, 0.1867, 0.7544], ["O", 0.385, 0.2874, 0.8057], ["Si", 0.6638, 0.0847, 0.4221], ["O", 0.5283, 0.51, 0.4548], ["O", 0.1112, 0.4945, 0.7635], ["Si", 0.1643, 0.2906, 0.5026], ["O", 0.3005, 0.1018, 0.8703], ["Si", 0.424, 0.2299, 0.8503], ["O", 0.4032, 0.8595, 0.4907], ["Si", 0.8697, 0.0374, 0.3092], ["O", 0.3831, 0.266, 0.5674], ["O", 0.0507, 0.3542, 0.8401], ["O", 0.4172, 0.4309, 0.7289], ["O", 0.1912, 0.0888, 0.6092], ["O", 0.5388, 0.3666, 0.6671], ["O", 0.2701, 0.9239, 0.2792], ["O", 0.1058, 0.8498, 0.5051], ["O", 0.602, 0.988, 0.8166], ["Si", 0.3168, 0.2414, 0.3602], ["O", 0.9494, 0.5958, 0.5058], ["O", 0.939, 0.0194, 0.2632], ["Ti", 0.4924, 0.074, 0.5939], ["O", 0.7495, 0.6329, 0.7476], ["Si", 0.9748, 0.7325, 0.524], ["Si", 0.3092, 0.4831, 0.2778], ["O", 0.8557, 0.9388, 0.4521], ["O", 0.2288, 0.9656, 0.7876], ["O", 0.086, 0.9804, 0.4294], ["O", 0.788, 0.4952, 0.4279], ["O", 0.7225, 0.9252, 0.3095], ["Si", 0.8407, 0.6277, 0.3961], ["O", 0.9322, 0.5651, 0.7323], ["Si", 0.3823, 0.1781, 0.5236], ["O", 0.4872, 0.5796, 0.5405], ["O", 0.2258, 0.0852, 0.7003], ["O", 0.1288, 0.4018, 0.5007], ["O", 0.1213, 0.6979, 0.7914], ["O", 0.939, 0.0426, 0.3595], ["Si", 0.0751, 0.913, 0.7855], ["O", 0.0189, 0.6971, 0.2517], ["O", 0.8012, 0.2185, 0.5729], ["O", 0.8229, 0.1128, 0.7251], ["O", 0.4142, 0.07, 0.5385], ["O", 0.9755, 0.7203, 0.5814], ["O", 0.9268, 0.4718, 0.817], ["Si", 0.1273, 0.1208, 0.7246], ["O", 0.2755, 0.0971, 0.346], ["O", 0.2409, 0.0992, 0.5009], ["Si", 0.4323, 0.3603, 0.4559], ["O", 0.4523, 0.5611, 0.3012], ["O", 0.2872, 0.444, 0.8041], ["O", 0.4854, 0.7873, 0.3229], ["Si", 0.3508, 0.7312, 0.4576], ["Si", 0.2269, 0.0293, 0.2942], ["O", 0.5589, 0.5535, 0.8235], ["O", 0.9895, 0.7908, 0.7548], ["Si", 0.9768, 0.7972, 0.6284], ["Si", 0.521, 0.6201, 0.4847], ["Ti", 0.6576, 0.3904, 0.6224], ["O", 0.3025, 0.3429, 0.4784], ["O", 0.8019, 0.7745, 0.8356], ["Ti", 0.6471, 0.1527, 0.8179], ["O", 0.613, 0.7905, 0.7762], ["Si", 0.3275, 0.3567, 0.774], ["O", 0.5702, 0.029, 0.3129], ["O", 0.3974, 0.7954, 0.784], ["Si", 0.6027, 0.9257, 0.335], ["O", 0.2714, 0.8679, 0.8666], ["O", 0.8584, 0.164, 0.3013], ["O", 0.8123, 0.0012, 0.6465], ["O", 0.4151, 0.3007, 0.4029], ["Si", 0.8062, 0.2578, 0.6292], ["Ti", 0.6795, 0.6895, 0.7943], ["O", 0.4235, 0.654, 0.4598], ["O", 0.303, 0.3208, 0.645], ["Si", 0.4364, 0.4141, 0.6725], ["O", 0.9885, 0.4582, 0.4423], ["Si", 0.1755, 0.9694, 0.4696], ["O", 0.8123, 0.9859, 0.5538], ["O", 0.9856, 0.6774, 0.4166], ["O", 0.682, 0.1462, 0.6602], ["O", 0.8353, 0.6087, 0.3384], ["O", 0.1956, 0.2519, 0.7519], ["O", 0.8861, 0.6992, 0.6691], ["Si", 0.1294, 0.4858, 0.4563], ["Si", 0.2243, 0.962, 0.8476], ["O", 0.0435, 0.0163, 0.7646], ["O", 0.7234, 0.0911, 0.4746], ["O", 0.1176, 0.8736, 0.6504], ["Ti", 0.2648, 0.7479, 0.8238], ["O", 0.9311, 0.8938, 0.611], ["Si", 0.02, 0.5552, 0.7736], ["Si", 0.8856, 0.6689, 0.7261], ["O", 0.917, 0.4284, 0.314], ["O", 0.3816, 0.3214, 0.3126], ["Si", 0.6843, 0.0975, 0.7152], ["O", 0.3249, 0.6146, 0.2547], ["O", 0.1965, 0.4217, 0.3166], ["O", 0.5276, 0.19, 0.837], ["O", 0.5238, 0.0652, 0.4298], ["O", 0.4776, 0.31, 0.2281], ["O", 0.1932, 0.2519, 0.3754], ["Si", 0.2298, 0.0189, 0.65], ["O", 0.7482, 0.2099, 0.39], ["Ti", 0.9938, 0.0562, 0.4225], ["O", 0.8641, 0.7571, 0.5047], ["O", 0.5806, 0.9985, 0.5722], ["O", 0.8035, 0.3874, 0.6373], ["Si", 0.1716, 0.4679, 0.8126], ["H", 0.9807, 0.9711, 0.2689], ["H", 0.5371, 0.3912, 0.2151], ["H", 0.6542, 0.8274, 0.2483], ["H", 0.4902, 0.9951, 0.2967], ["H", 0.5469, 0.5043, 0.8523], ["H", 0.8802, 0.8048, 0.8529], ["H", 0.5313, 0.3462, 0.916], ["H", 0.0243, 0.487, 0.9168]]}, "definitions": "The barrier for holes is the channel's valence edge less the insulator's, and that for electrons is the insulator's conduction edge less the channel's. By our own rule, the glass's valence edge passes over one filled level for every 20 anions, which in oxides usually puts it 0.2 to 0.7 eV under the highest, and with nitrogen can put it further. Its conduction edge passes over up to as many empty levels that are spread over fewer than ten atoms.", "run_times": ["r²SCAN and HSE06 on the channel in our DFT code, 2 runs (3 to 12 atoms): 17 to 235 s each on 16 vCPUs (AMD EPYC, Intel Xeon).", "melt, quench and vibrations of the glass with PET-MAD, 6 runs (120 atoms): 1,881 to 2,859 s each on 4 vCPUs (AMD EPYC).", "r²SCAN relaxation of the glass in our DFT code, 6 runs (120 atoms): 203 to 392 s each on 16 vCPUs (AMD EPYC).", "levels of the glass in our DFT code, once with HSE06 and twice with dielectric-dependent PBE0, 6 runs (120 atoms): 291 to 526 s each on 16 vCPUs (AMD EPYC, Intel Xeon).", "melt and quench of the film with PET-MAD, 16 runs (162 atoms): 2,437 to 8,293 s each on 4 vCPUs (AMD EPYC).", "relaxation of the sheet on the film with PET-MAD and D3, 16 runs (198 atoms): 532 to 1,060 s each on 4 vCPUs (AMD EPYC).", "r²SCAN+rVV10 relaxation of the stack in our DFT code, 16 runs (198 atoms): 106 to 205 s each on 16 vCPUs (AMD EPYC, Intel Xeon)."]}